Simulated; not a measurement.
{"formula": "MgFeGe", "space_group": "P4/nmm", "property": "band gap", "method": {"name": "HSE06, without phonons or spin–orbit coupling", "program": "our DFT code", "known_error": "In our tests HSE06 closed several narrow gaps, of up to 0.3 eV, and an optical one of 0.75 eV. A zero can also be false where the real crystal has a lower symmetry."}, "notes": ["The remaining notes are on the crystal's structure and ground state.", "r²SCAN puts the magnetic metals Cr, Fe and Co too low in energy beside many of their compounds, so one that has been made can seem unstable, most of all where that element is among its competing phases.", "r²SCAN can give a metal moments that are too large, or that the real one lacks, and can choose the wrong order."], "structure": {"origin_choice": 2, "cell": {"a": 3.816, "c": 6.598}, "sites": [["Mg", "2c", 0.25, 0.25, 0.3361], ["Fe", "2a", 0.75, 0.25, 0], ["Ge", "2c", 0.25, 0.25, 0.753]], "relaxed_in": "r²SCAN", "starting_structure": "a calculated one, made by putting other elements into a structure from the Materials Project or the Crystallography Open Database and relaxing it with the learned potential PET-OMat"}, "values": {"band_gap_eV": 0.0}, "ground_state": {"method": "r²SCAN", "program": "our DFT code", "energy_above_hull_meV_per_atom": 43, "band_gap_eV": 0.0, "magnetic_order": "ferromagnetic"}, "repeats": [{"of": "relaxation and ground state", "report": ["VASP relaxed MgFeGe again in r²SCAN, from our DFT code's structure but with its own starting spins, with VASP's own PAW files and energies of the elements. Our DFT code's values are in brackets.", "It has space group P4/nmm, with a = 3.817 Å (3.816 Å), c = 6.585 Å (6.598 Å), and no atom shifted by more than 0.003 Å within the cell.", "Formation energy: −0.171 eV per atom (−0.166).", "Volume: 15.99 Å³ per atom (16.02).", "Gap in HSE06: 0.00 eV (0.00).", "Gap in r²SCAN: 0.00 eV (0.00).", "Net moment: 2.52 μB per formula unit (2.51).", "Largest site moment: 2.70 μB (2.69).", "Magnetism: undecided, since the lowest states are too close to rank with confidence. One has opposed spins and no net moment, and the results here are for another, which is ferromagnetic, with a net moment of 2.52 μB per formula unit (μ₀M = 0.613 T). The moments within atomic spheres, whose radii are about 0.4 of each atom's shortest bond and so grow with it, are Fe 2.70, Ge −0.07 μB.", "This is the lowest state found from 11 collinear starts. On the structure relaxed from parallel spins, rougher runs with fewer k-points give the states these energies in meV per Fe, by the share of Fe–Fe pairs that are opposed: parallel, 0; none at 2.70 Å, none at 3.81 Å and all at 6.61 Å, +9.0; half at 2.70 Å, half at 3.81 Å and all at 6.61 Å, +75; half at 2.70 Å, all at 3.81 Å and all at 6.61 Å, +77; all at 2.70 Å, none at 3.81 Å and none at 6.61 Å, +219. With each relaxed and with the full k-points, the best other state lies 3.7 meV per Fe higher. The list leaves out further states, from +83 up."], "run_times": {"this_calculation": ["The learned potential PET-OMat, finite-difference Hessian to precondition DFT's relaxation, 7 runs: from 8 s to 16 s (both of those: 12 atoms) on 4 vCPUs, summing to 76 s.", "Our DFT code, HSE06 single point with band energies (6 atoms, 32 k-points, bands at 2 k-points, spin-polarised): 12 s on 16 vCPUs (AMD EPYC)."]}}], "notes_on_the_results": {"notes": ["Neither spin has a gap at the Fermi level in HSE06."]}, "run_times": {"this_property": ["Our DFT code, HSE06 single point with band energies (6 atoms, 144 k-points, bands at 6 k-points, spin-polarised): 26 s on 16 vCPUs (AMD EPYC).", "Our DFT code, HSE06 single point (6 atoms, 144 k-points, spin-polarised): 18 s on 16 vCPUs (AMD EPYC).", "Together these used 12 vCPU-minutes."]}}